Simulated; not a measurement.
{"formula": "CaMg(CO3)2", "space_group": "R-3", "property": "relaxed structure and ground state", "method": {"name": "BEEF-vdW", "program": "VASP 6.6.1", "in_general": "The crystal is relaxed with density functional theory in VASP, a plane-wave PAW code, using BEEF-vdW, a nonlocal van der Waals functional that was trained on molecules, solids and surfaces, with spin. DFT starts from a learned potential's guess (PET-MAD or PET-OMat) where that lies near the starting structure, and from the starting structure too where the guess goes far. A few collinear magnetic orders are tried wherever a moment survives, and the relaxation keeps the starting symmetry unless such an order lowers it. All this is at 0 K, for perfectly ordered crystals, without zero-point energy, spin–orbit coupling or a Hubbard U. VASP gives the energies, forces and stresses, and our own optimiser moves the atoms and the cell, with the stress corrected for the finite cutoff."}, "structure": {"cell": {"a": 4.871, "c": 16.342}, "sites": [["Ca", "3a", 0, 0, 0], ["Mg", "3b", 0, 0, 0.5], ["C", "6c", 0, 0, 0.2429], ["O", "18f", 0.033, 0.2806, 0.244]], "relaxed_in": "BEEF-vdW", "starting_structure": "a measured one from the Crystallography Open Database", "before_relaxation": {"space_group": "R-3", "cell": {"a": 4.807, "c": 16.002}, "sites": [["Ca", "3a", 0, 0, 0], ["Mg", "3b", 0, 0, 0.5], ["C", "6c", 0, 0, 0.2429], ["O", "18f", 0.0354, 0.2834, 0.2439]]}}, "values": {"volume_Å3_per_atom": 11.19, "density_g_per_cm3": 2.74, "formation_energy_eV_per_atom": -2.191, "band_gap_eV": 5.23, "least_direct_gap_eV": 5.6, "magnetic_order": "none"}, "measured": ["Measured at 297 K: a = 4.807 Å and c = 16.002 Å (Reeder and Markgraf, American Mineralogist 71, 795, 1986; COD 9001004). The relaxed volume is 4.9% larger. In the measured cell, the relaxed fractional coordinates put every atom within 0.02 Å of its measured place."], "notes_on_the_results": {"notes": ["Relaxed CaMg(CO₃)₂: space group R-3, 10 atoms in the primitive cell, 11.19 Å³ per atom, 2.74 g/cm³", "Neighbours: Ca has 6 O at 2.42 Å [CaO₆ octahedron]. Mg has 6 O at 2.13 Å [MgO₆ octahedron]. C has 3 O at 1.29 Å. O has 1 C at 1.29 Å, 1 Mg at 2.13 Å and 1 Ca at 2.42 Å. The shortest Ca–Mg distance is 3.92 Å.", "Formation energy: −2.191 eV per atom, from fcc Ca (space group Fm-3m), hcp Mg (space group P6_3/mmc), graphite (space group P6_3/mmc) and O₂ molecules.", "Magnetism: no moments survive from a start with parallel spins.", "Band gap (BEEF-vdW): 5.23 eV, indirect, from a point near k = (0.43, 0.13, 0.5) to the zone-boundary point k = (0, 0, 1.5). The least direct gap is 5.60 eV, at the zone-boundary point k = (0, 0.5, 1). Here k is in the reciprocal axes of the conventional cell."]}, "run_times": {"this_calculation": ["VASP, BEEF-vdW single point, 2 runs (10 atoms): 33 s (50 k-points, spin-polarised, light settings) and 46 s (196 k-points) on 16 vCPUs (AMD EPYC).", "The learned potential PET-OMat, finite-difference Hessian to precondition DFT's relaxation (10 atoms): 9 s on 4 vCPUs (Intel Xeon).", "VASP, BEEF-vdW relaxation (10 atoms, 50 k-points, 3 steps): 66 s on 16 vCPUs (AMD EPYC).", "VASP, BEEF-vdW single point with band energies (10 atoms, 98 k-points, bands at 228 k-points): 87 s on 16 vCPUs (Intel Xeon).", "Together these used 62 vCPU-minutes."]}}